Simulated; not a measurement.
{"formula": "BaTiO3", "space_group": "Pm-3m", "property": "the elastic constants, and the bulk, shear and Young's moduli", "method": {"name": "small strains, starting from the crystal as relaxed in PBEsol", "program": "our DFT code", "run_in": "PBEsol", "as_run": ["Our DFT code strained the relaxed crystal, in PBEsol."], "in_general": "The cell is strained slightly along each independent direction, its atoms are relaxed, and the elastic constants are read from the stresses, in the ground state's own method and magnetic order. The moduli are Hill's means for a dense polycrystal at 0 K. They say how a perfect crystal gives at first, and nothing of when it yields or breaks. Our DFT code, VASP or ABINIT gives the forces and stresses, and our own scripts fit the constants to them. Outside our DFT code they also relax the atoms, and they correct VASP's stress for its cutoff."}, "notes": ["Our DFT code strained the relaxed crystal, in PBEsol."], "structure": {"cell": {"a": 3.97}, "sites": [["Ba", "1a", 0, 0, 0], ["Ti", "1b", 0.5, 0.5, 0.5], ["O", "3c", 0, 0.5, 0.5]], "relaxed_in": "PBEsol", "starting_structure": "a calculated one from the Materials Project"}, "values": {"bulk_modulus_in_GPa": 180, "shear_modulus_in_GPa": 117, "Young's_modulus_in_GPa": 288}, "notes_on_the_results": {"notes": ["Elastic constants in GPa (atoms relaxed under strains of about 1%): C₁₁ = 319, C₁₂ = 111, C₄₄ = 126.", "A polycrystal, by Hill's mean: bulk modulus 180 GPa, shear modulus 117 GPa, Young's modulus 288 GPa, Poisson's ratio 0.23."]}, "run_times": {"this_calculation": ["Our DFT code, PBEsol relaxation in a fixed cell for the elastic constants, 2 runs (5 atoms, 250 k-points, 1 step): 2 to 5 s each on 4 vCPUs (AMD EPYC)."]}}